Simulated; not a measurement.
{"formula": "RhBi3Te", "space_group": "P2_1/m", "property": "Bader charges", "method": {"name": "r²SCAN+rVV10, with Bader's analysis of the density", "program": "our DFT code", "known_error": "In our tests on over 100 crystals, our DFT code's and VASP's mean charges of an element differed by 0.01 e in the median, and by about 0.3 e at most, in perchlorates, where our DFT code's match a calculation with all the electrons."}, "notes": ["Sites are numbered by element in the order of the structure's list, and are given only where an element's atoms differ by 0.05 e or more.", "A Bader charge is not an oxidation state: in a salt it's usually smaller, and in an alloy it also counts how the atoms share the space.", "Our own script averages the atoms' charges, and gives any maximum of the density on a bond between two like atoms of a non-metal or metalloid to those atoms.", "Electrons between the atoms, as in an electride, count as an atom's unless the density has a maximum there.", "The values leave out spin–orbit coupling."], "values": {"mean_charges_e": {"Rh": -0.66, "Bi": 0.39, "Te": -0.5}, "charges_of_unlike_sites_e": {"Bi1": 0.35, "Bi2": 0.37, "Bi3": 0.45}, "mean_basin_volumes_Å3": {"Rh": 18.9, "Bi": 28.9, "Te": 39.6}}, "structure": {"cell": {"a": 8.153, "b": 4.321, "c": 8.916, "beta": 112.52}, "sites": [["Rh", "2e", 0.0328, 0.25, 0.4083], ["Bi", "2e", 0.1395, 0.25, 0.1516], ["Bi", "2e", 0.1665, 0.25, 0.761], ["Bi", "2e", 0.7321, 0.25, 0.4947], ["Te", "2e", 0.5861, 0.25, 0.824]], "relaxed_in": "r²SCAN+rVV10", "starting_structure": "a calculated one from the Alexandria database"}, "ground_state": {"method": "r²SCAN+rVV10", "program": "our DFT code", "energy_above_hull_meV_per_atom": 105, "magnetic_order": "none"}, "run_times": {"this_property": ["Our DFT code, r²SCAN+rVV10 single point with Bader charges (10 atoms, 324 k-points): 23 s on 16 vCPUs (Intel Xeon)."]}}